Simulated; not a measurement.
{"step": "CH2CNC* → CH2C* + CN*", "face": "Ir(111)", "about": "Part of a network of reactions for the thermal atomic layer deposition of Ir on itself. The slab was cut from the crystal at rev-vdW-DF2's lattice (a = 3.859 Å), and is 11.1 Å thick, with its lowest 67% of atoms held. In rev-vdW-DF2's tests of this slab with Cl, CO and an adatom, a finer k-mesh than the energies' moved an energy of adsorption by up to 0.02 eV (1.0%), a wider cell (where the site was the same) by 0.05 eV (2.3%), and more held layers by 0.06 eV (2.9%), where the percentages are of those energies' mean size.", "method": "Plane-wave PAW DFT in our DFT code. rev-vdW-DF2 made the structures and vibrations, from starts that learned potentials proposed, and r²SCAN+rVV10, optB88-vdW and RPBE are single points on those structures. optB88-vdW is close kin to rev-vdW-DF2, so their agreement shows little, and RPBE has no dispersion, so it binds large fragments too weakly. A star marks what is adsorbed. Each fragment is alone in its cell on a clean face, where a film that grows is crowded and rough. Energies are electronic, with no zero-point energy unless they say so. The slab is Ir96, with its lowest 64 atoms held, in a cell of 1.03 nm² by 27.5 Å, with a dipole correction. Its k-mesh is 2×2 shifted for structures and 3×3 shifted for energies, which are extrapolated from a Gaussian smearing of 0.2 eV. Each energy had a search for lower electronic states. rev-vdW-DF2's also tested for a magnet, and the other methods have spin only where it found one. Wavenumbers are with the slab held still, so by the reduced mass the stretch of a bond to one of its atoms is too low, by up to about half where that atom is much the lighter. Reactants and products are each at their lowest found, and apart, from runs that aren't among those timed here. Atoms count as bonded within 1.22 times the sum of their covalent radii plus 0.1 Å, and hollows of different stacking aren't told apart.", "search": "The learned potential PET-MAD began 18 scans and 40 guesses with the bonds half made, and refined the lowest, which it also tried at 24 other places. Another learned potential climbed from 32 copies of the lowest tops. DFT tried 4 of the lowest paths, and a lower one may exist. Moves between sites and conformers are taken to be faster than the step. One calculator jumped between all these structures, which is the likely cause of any warning on its trajectory's energy.", "known_errors": ["Against 15 barriers of small molecules on Ru, Rh, Ir and NiAl, derived from measurements (three are those of functionals that match molecular beams, one of them RPBE), the mean absolute error was 0.41 eV (46% of the mean size) in rev-vdW-DF2, 0.50 (55%) in r²SCAN+rVV10, 0.35 (39%) in optB88-vdW and 0.16 (18%) in RPBE. On average rev-vdW-DF2 put the 7 from the gas 0.56 eV (77%) too low, the 5 splittings on the surface 0.29 eV (31%) too low and the 3 recombinations 0.28 eV (22%) too high. In rev-vdW-DF2, 29 differences between them of over 0.2 eV (0.87 on average) were 58% off, and 86% had the right sign. So rev-vdW-DF2 missed our pass mark (0.2 eV and 25%, with differences under 50% off and 85% right in sign). RPBE met it. Trends between faces are barely tested. No measured case had a halogen, a precursor or a large ligand, or was on Mo or a silicide.", "A random 162 steps were searched again on PET-MAD alone, about three times as hard and from another seed. In rev-vdW-DF2 its top was over 0.1 eV lower (about 14% of a typical barrier) in 24, and that much higher in 11. Only 10 of the lower ones were converged saddles that lead to the products, and those were at most 0.5 eV lower.", "As a test of the program alone, VASP made r²SCAN+rVV10 single points on the same structures for 1099 steps of smaller fragments without spin. Its barriers differed from our DFT code's by a mean 0.004 eV (0.6% of their mean size), and by at most 0.03."], "outcome": "The top is a saddle that was converged on DFT's forces, with a negative curvature along its mode. DFT relaxations from its two sides gave the structures before and after it. Those could stop at 0.05 eV/Å, so either may be a shelf and no true minimum.", "top_above_the_reactants_eV": {"rev-vdW-DF2": 0.64, "r²SCAN+rVV10": 0.67, "optB88-vdW": 0.63, "RPBE": 0.61, "range": "0.06 eV, 9% of their mean size (0.04 eV without RPBE)"}, "reaction_energy_eV": {"rev-vdW-DF2": -0.4, "r²SCAN+rVV10": -0.51, "optB88-vdW": -0.49, "RPBE": -0.57, "range": "0.17 eV, 35% of their mean size (0.11 eV without RPBE)", "signs": "agree"}, "rates": {"about": "By transition-state theory, at kT/h over the highest in free energy of the top and the two sides, with no tunnelling, diffusion or count of equivalent paths. Where two fragments meet, a constant is per site, and is to be multiplied by both coverages. The adsorbate's atoms vibrate harmonically on a rigid slab, with imaginary modes and those under 50 cm⁻¹ raised to that, which understates the entropy of what is loosely bound.", "°C": [200, 300, 400], "forward": {"rev-vdW-DF2_zero_point_change_to_the_top_eV": -0.07, "rev-vdW-DF2_prefactor_over_the_top_at_300_°C_per_s": "1.7e+13", "log10_rate_constant_per_s": {"rev-vdW-DF2": [7.0, 8.2, 9.0], "r²SCAN+rVV10": [6.7, 7.9, 8.8], "optB88-vdW": [7.1, 8.3, 9.1], "RPBE": [7.3, 8.4, 9.2], "range": [0.6, 0.5, 0.4], "range_without_RPBE": [0.4, 0.4, 0.3]}}, "backward": {"rev-vdW-DF2_zero_point_change_to_the_top_eV": -0.02, "rev-vdW-DF2_prefactor_over_the_top_at_300_°C_per_s": "1.3e+12", "log10_rate_constant_per_s": {"rev-vdW-DF2": [1.3, 3.2, 4.5], "r²SCAN+rVV10": [-0.2, 1.9, 3.4], "optB88-vdW": [0.4, 2.4, 3.9], "RPBE": [-0.2, 2.0, 3.5], "range": [1.5, 1.3, 1.1], "range_without_RPBE": [1.5, 1.3, 1.1]}}}, "in_rev-vdW-DF2": {"apart": {"CH2CNC*": "C to 3 Ir; N to 1 Ir; C to 2 Ir; C to 1 Ir", "CH2C*": "C to 3 Ir; C to 1 Ir", "CN*": "C to 2 Ir; N to 1 Ir"}, "along_the_path": {"before": {"eV_against_the_top_on_the_structures_mesh": -0.64, "parting_N2–C3_Å": 1.41, "bonded": "C to 3 Ir; N to 1 Ir; C to 2 Ir; C to 1 Ir"}, "top": {"eV_against_the_top_on_the_structures_mesh": 0.0, "parting_N2–C3_Å": 1.9, "bonded": "C to 3 Ir (×2); N to 1 Ir; C to 1 Ir"}, "after": {"eV_against_the_top_on_the_structures_mesh": -0.91, "parting_N2–C3_Å": 4.13, "bonded": "C to 2 Ir; N to 1 Ir; C to 3 Ir; C to 1 Ir"}}, "at_the_top": {"bonds_to_the_slab_Å": {"C1–Ir(s)": [2.02, 2.09, 2.17], "N2–Ir(s)": [2.23], "C3–Ir(s)": [1.99, 2.12, 2.31], "C4–Ir(s)": [2.17]}, "own_bonds_Å": {"C1–N2": 1.28, "C3–C4": 1.43, "C4–H5": 1.09, "C4–H6": 1.09}, "bader_charge_e": -0.71, "bader_charges_e": {"C1": 0.31, "N2": -0.89, "C3": -0.2, "C4": -0.07, "H5": 0.07, "H6": 0.07}, "work_function_eV": {"clean": 5.75, "with_it": 5.56}, "d_band_centre_of_the_bonded_atoms_when_clean_eV": -2.13, "largest_move_of_a_slab_atom_Å": 0.14, "wavenumbers_cm-1": "473i 218 253 263 369 401 413 440 480 492 718 942 974 1196 1361 1397 3004 3083", "structure_Å": "C1 0.00 0.00 1.36; N2 0.09 0.99 2.17; C3 1.34 2.24 1.46; C4 1.30 3.47 2.18; H5 0.39 3.70 2.74; H6 2.23 3.79 2.67; Ir(s) -1.51 -0.71 0.10; Ir(s) -0.19 1.74 0.09; Ir(s) 1.33 -0.77 0.05; Ir(s) 2.66 1.63 0.10; Ir(s) 1.25 4.10 0.10"}}, "run_times": ["a search for a fragment's poses with the learned potential PET-MAD (102 atoms): 484 s on 16 vCPUs (AMD EPYC).", "a search for a step's saddles with the learned potential PET-MAD (102 atoms): 895 s on 16 vCPUs (AMD EPYC).", "rev-vdW-DF2 search for a saddle and its ends in our DFT code, with the learned potential PET-MAD choosing the steps, 2 runs (102 atoms): 732 to 1,134 s each on 16 vCPUs (AMD EPYC).", "rev-vdW-DF2 relaxation of a slab in our DFT code (96 atoms): 58 s on 16 vCPUs (AMD EPYC).", "rev-vdW-DF2 single point on a slab in our DFT code, with a search for lower electronic states, 3 runs (96 to 102 atoms): 30 to 536 s each on 16 vCPUs (AMD EPYC).", "r²SCAN+rVV10 single point on a slab in our DFT code, with a search for lower electronic states, 2 runs (96 to 102 atoms): 206 to 290 s each on 16 vCPUs (AMD EPYC).", "optB88-vdW single point on a slab in our DFT code, with a search for lower electronic states, 2 runs (96 to 102 atoms): 52 to 83 s each on 16 vCPUs (AMD EPYC).", "RPBE single point on a slab in our DFT code, with a search for lower electronic states, 2 runs (96 to 102 atoms): 39 to 59 s each on 16 vCPUs (AMD EPYC).", "searches for saddles and their ends with a learned potential, and not DFT (102 atoms): 5 s on one shared H100.", "rev-vdW-DF2 force constants of an adsorbate by finite differences in our DFT code (102 atoms): 1,835 s on 16 vCPUs (AMD EPYC)."]}